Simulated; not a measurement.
{"formula": "CaSc2S4", "space_group": "Pnma", "property": "Bader charges", "method": {"name": "r²SCAN, with Bader's analysis of the density", "program": "our DFT code", "known_error": "In our tests on over 100 crystals, our DFT code's and VASP's mean charges of an element differed by 0.01 e in the median, and by about 0.3 e at most, in perchlorates, where our DFT code's match a calculation with all the electrons."}, "notes": ["Sites are numbered by element in the order of the structure's list, and are given only where an element's atoms differ by 0.05 e or more.", "A Bader charge is not an oxidation state: in a salt it's usually smaller, and in an alloy it also counts how the atoms share the space.", "Our own script averages the atoms' charges, and gives any maximum of the density on a bond between two like atoms of a non-metal or metalloid to those atoms.", "The remaining notes are on the crystal's structure and ground state.", "The gap in r²SCAN is typically 20 to 30% too narrow, by our tests."], "structure": {"cell": {"a": 11.541, "b": 3.735, "c": 13.491}, "sites": [["Ca", "4c", 0.2399, 0.25, 0.1668], ["Sc", "4c", 0.0574, 0.25, 0.3879], ["Sc", "4c", 0.0857, 0.25, 0.9033], ["S", "4c", 0.0916, 0.25, 0.5748], ["S", "4c", 0.298, 0.25, 0.831], ["S", "4c", 0.3747, 0.25, 0.533], ["S", "4c", 0.4668, 0.25, 0.285]], "relaxed_in": "r²SCAN", "starting_structure": "a measured one from the Crystallography Open Database"}, "values": {"mean_charges_e": {"Ca": 1.55, "Sc": 1.89, "S": -1.33}, "charges_of_unlike_sites_e": {"S1": -1.32, "S2": -1.37, "S3": -1.34, "S4": -1.29}, "mean_basin_volumes_Å3": {"Ca": 13.5, "Sc": 10.1, "S": 27.9}}, "ground_state": {"method": "r²SCAN", "program": "our DFT code", "energy_above_hull_meV_per_atom": 0, "magnetic_order": "none"}, "run_times": {"this_property": ["Our DFT code, r²SCAN single point with Bader charges (28 atoms, 84 k-points): 22 s on 16 vCPUs (AMD EPYC)."]}}